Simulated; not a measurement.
{"material": "amorphous Sr₀.₇Al₀.₃O₁.₁₅ on GaN", "family": "amorphous insulators on GaN and silicon carbide", "design": {"channel": "GaN", "host": "Sr", "guest": "Al", "share": 0.3, "nitrogen": 0}, "what": "one cell of amorphous Sr₀.₇Al₀.₃O₁.₁₅", "formula": "Al16Sr37O61", "method": "Quenched from the melt with the learned potential PET-MAD, which also gave the vibrations, and relaxed with its cell in r²SCAN (our DFT code). The gap with vibrations is from one snapshot, so its difference from the gap at rest is noisy. A gap is at Γ. It passes over one filled level for every 20 anions, and up to as many empty ones that are spread over fewer than ten atoms. Our DFT code is version 0.2.0, and VASP is version 6.6.1, in our patched build r10. PET-MAD gives forces in two ways, as the gradient of its energy and by a quicker direct prediction, which needn't agree with it. This cell was quenched with the gradient, and the glasses in the method's own check against measurements with the direct forces. The optical permittivity is from r²SCAN in VASP.", "check_against_measurements": {"summary": "Barriers for holes were compared with 18 photoemission values from three groups, mostly of simple oxides on GaN. A change of insulator within one group's values was 0.63 eV off, against 1.03 eV for predicting no change, but among the metal oxides alone it was hardly better than predicting no change. Barriers for electrons failed the same check (1.6 eV off, no better than no change), and oxynitrides, the interface's own dipole and the other properties are unchecked.", "properties": {"barrier for holes": {"bar": "missed, with an error in a change of 0.63 eV, where 0.5 was allowed and predicting no change gives 1.03", "least_change_taken_as_resolved": "0.65 eV"}}, "failed": {"barrier for electrons": "an error in a change of 1.63 eV, against a bar of 0.50 and 1.60 for predicting no change"}}, "known_limit": "Against 12 measured cases on GaN and SiC, ten of this method's conduction edges were within about 0.8 eV, as often high as low. MgO's was about 3 eV too low, and that of an oxide of Al and Ti 1.5 eV too high. So a change in the barrier for electrons between insulators was no better than predicting none.", "caveats": ["By our own rule, a cell is partly crystallised if its cations' strongest Bragg peak is over half a perfect crystal's. Glassy ones have 0.15 to 0.4 of it, and some lie between.", "The hybrid's gaps of these glasses can miss those of real films by about 2 eV either way. Silica's is 9.9 eV against a measured 8.9 (Afanas'ev and Stesmans, 2000), and MgO's barriers on GaN are 2.3 eV for holes and 0.1 for electrons, against a measured 1.2 and 2.8 (Supardan and colleagues, 2019)."], "quench_ps": 13.8, "partly_crystallised": false, "density_g_cm3": 4.077, "optical_permittivity_zz": 3.06, "gap_ev": {"r2scan": 3.154, "hse06": 4.105, "dielectric_dependent_pbe0": 5.505, "dielectric_dependent_pbe0_with_vibrations": 5.24}, "cations": {"Al": {"anions_around": 4.0, "median_bond_angstrom": 1.768}, "Sr": {"anions_around": 5.784, "median_bond_angstrom": 2.549}}, "largest_force_left_ev_angstrom": 0.037, "structure_from_learned_potential": {"lattice_angstrom": [[12.453, 0.0, 0.0], [0.0, 12.453, 0.0], [0.0, 0.0, 12.453]], "sites_fractional": [["O", 0.5617, 0.5696, 0.9226], ["O", 0.4917, 0.4939, 0.6502], ["Sr", 0.8923, 0.4083, 0.4574], ["Sr", 0.8335, 0.2336, 0.91], ["Al", 0.991, 0.8648, 0.6799], ["O", 0.3127, 0.9504, 0.7606], ["O", 0.5659, 0.8281, 0.5338], ["Sr", 0.9599, 0.7261, 0.1964], ["Al", 0.505, 0.8411, 0.4045], ["O", 0.1302, 0.8618, 0.6569], ["Al", 0.2382, 0.8342, 0.7438], ["O", 0.0487, 0.9324, 0.9987], ["Sr", 0.2958, 0.2659, 0.5122], ["Al", 0.8173, 0.2711, 0.1598], ["Al", 0.5997, 0.7085, 0.9055], ["Al", 0.0674, 0.2666, 0.1187], ["Sr", 0.5995, 0.0771, 0.2623], ["O", 0.5651, 0.0088, 0.0788], ["Sr", 0.106, 0.3085, 0.8306], ["O", 0.5655, 0.2244, 0.4004], ["O", 0.3331, 0.9764, 0.1117], ["O", 0.9617, 0.5505, 0.3229], ["Sr", 0.6153, 0.3518, 0.2688], ["Sr", 0.9744, 0.6836, 0.4746], ["O", 0.0494, 0.3721, 0.2142], ["O", 0.6505, 0.183, 0.8583], ["O", 0.454, 0.1781, 0.1701], ["Al", 0.6346, 0.1418, 0.7244], ["O", 0.6193, 0.8146, 0.3175], ["Sr", 0.4088, 0.114, 0.781], ["O", 0.8517, 0.0436, 0.9546], ["O", 0.586, 0.5, 0.3833], ["Sr", 0.914, 0.1646, 0.6254], ["O", 0.1621, 0.3074, 0.0237], ["O", 0.2743, 0.5386, 0.2178], ["Sr", 0.6634, 0.9891, 0.9168], ["Sr", 0.1965, 0.0841, 0.0004], ["O", 0.5177, 0.8214, 0.9171], ["O", 0.9319, 0.2421, 0.0832], ["O", 0.2686, 0.2277, 0.7156], ["O", 0.7395, 0.0007, 0.3977], ["O", 0.8267, 0.5479, 0.8868], ["Sr", 0.1698, 0.0657, 0.6701], ["Al", 0.9396, 0.4628, 0.2161], ["Sr", 0.5462, 0.2716, 0.9986], ["O", 0.578, 0.0085, 0.7363], ["Sr", 0.3584, 0.4101, 0.7641], ["O", 0.1793, 0.4508, 0.7193], ["O", 0.9513, 0.9652, 0.5886], ["Sr", 0.167, 0.4602, 0.3466], ["Sr", 0.6003, 0.8187, 0.1251], ["Sr", 0.8309, 0.7499, 0.8436], ["Sr", 0.4574, 0.5821, 0.267], ["O", 0.1149, 0.1431, 0.1692], ["Sr", 0.1218, 0.632, 0.745], ["O", 0.3553, 0.4727, 0.9604], ["Sr", 0.2491, 0.7404, 0.255], ["O", 0.5317, 0.2175, 0.6603], ["O", 0.0601, 0.1017, 0.8431], ["Al", 0.1409, 0.4399, 0.5849], ["Al", 0.9462, 0.5707, 0.961], ["O", 0.9344, 0.9072, 0.8005], ["Al", 0.4361, 0.0676, 0.078], ["O", 0.1995, 0.0862, 0.469], ["O", 0.262, 0.4703, 0.5152], ["O", 0.649, 0.7174, 0.771], ["O", 0.923, 0.3046, 0.7565], ["O", 0.4114, 0.7348, 0.3831], ["O", 0.0911, 0.3246, 0.5186], ["O", 0.0358, 0.5325, 0.5718], ["Sr", 0.7604, 0.9145, 0.5854], ["O", 0.52, 0.4511, 0.1164], ["Sr", 0.4908, 0.8365, 0.7157], ["Sr", 0.6476, 0.5274, 0.7481], ["Sr", 0.3115, 0.0836, 0.2984], ["Sr", 0.7181, 0.5205, 0.0502], ["O", 0.7595, 0.4912, 0.5844], ["O", 0.3943, 0.1424, 0.9656], ["Al", 0.9727, 0.0022, 0.8945], ["Sr", 0.9274, 0.0253, 0.1432], ["O", 0.1622, 0.7399, 0.0834], ["Al", 0.7547, 0.8647, 0.3369], ["O", 0.1789, 0.7887, 0.8672], ["Al", 0.4606, 0.5434, 0.0215], ["O", 0.7365, 0.1116, 0.6343], ["O", 0.052, 0.5135, 0.893], ["O", 0.7816, 0.1588, 0.2384], ["Al", 0.8351, 0.1083, 0.3651], ["Sr", 0.3257, 0.3304, 0.15], ["O", 0.0865, 0.7738, 0.3407], ["Sr", 0.0721, 0.9386, 0.439], ["O", 0.4461, 0.6699, 0.089], ["O", 0.8149, 0.8647, 0.2104], ["Sr", 0.379, 0.6164, 0.5525], ["O", 0.8234, 0.3867, 0.2445], ["O", 0.9567, 0.0458, 0.3341], ["Sr", 0.0743, 0.2033, 0.3622], ["O", 0.9226, 0.538, 0.0974], ["Sr", 0.3428, 0.8121, 0.993], ["O", 0.8702, 0.218, 0.4451], ["Sr", 0.5953, 0.3665, 0.538], ["O", 0.975, 0.7112, 0.969], ["Sr", 0.6697, 0.647, 0.4779], ["Sr", 0.5632, 0.0755, 0.5156], ["Al", 0.0885, 0.7966, 0.9771], ["O", 0.2621, 0.2823, 0.3224], ["O", 0.7179, 0.3109, 0.0683], ["O", 0.7042, 0.723, 0.9993], ["Sr", 0.1862, 0.5266, 0.0404], ["O", 0.3107, 0.7233, 0.6979], ["O", 0.9412, 0.7326, 0.6719], ["O", 0.4641, 0.9742, 0.375], ["O", 0.8091, 0.7813, 0.4369], ["Sr", 0.9093, 0.4843, 0.7171]]}, "structure_after_r2scan": {"lattice_angstrom": [[12.469, -0.194, -0.073], [-0.194, 11.845, 0.081], [-0.073, 0.081, 12.825]], "sites_fractional": [["O", 0.5643, 0.5555, 0.9252], ["O", 0.4805, 0.5092, 0.632], ["Sr", 0.8376, 0.42, 0.4259], ["Sr", 0.8289, 0.2453, 0.906], ["Al", 0.9939, 0.8659, 0.6816], ["O", 0.3291, 0.9627, 0.7369], ["O", 0.5628, 0.8342, 0.5327], ["Sr", 0.9763, 0.7325, 0.2042], ["Al", 0.5059, 0.8347, 0.4047], ["O", 0.133, 0.8681, 0.6725], ["Al", 0.2462, 0.8456, 0.7512], ["O", 0.0377, 0.9336, 0.0028], ["Sr", 0.3032, 0.2737, 0.5194], ["Al", 0.814, 0.2667, 0.1511], ["Al", 0.6042, 0.7018, 0.8987], ["Al", 0.0684, 0.2681, 0.1218], ["Sr", 0.6005, 0.0632, 0.266], ["O", 0.5622, 0.9937, 0.0871], ["Sr", 0.105, 0.3119, 0.837], ["O", 0.5559, 0.2174, 0.3945], ["O", 0.3304, 0.9646, 0.1306], ["O", 0.9549, 0.5597, 0.3113], ["Sr", 0.6069, 0.3378, 0.255], ["Sr", 0.9733, 0.6725, 0.4767], ["O", 0.0547, 0.3822, 0.2107], ["O", 0.6419, 0.2049, 0.8425], ["O", 0.4563, 0.1789, 0.17], ["Al", 0.6376, 0.148, 0.7144], ["O", 0.6182, 0.804, 0.3224], ["Sr", 0.4166, 0.1302, 0.7848], ["O", 0.8475, 0.0452, 0.9484], ["O", 0.6123, 0.4921, 0.3717], ["Sr", 0.9183, 0.1812, 0.6136], ["O", 0.1699, 0.3046, 0.0336], ["O", 0.2845, 0.5503, 0.2218], ["Sr", 0.6529, 0.9926, 0.9169], ["Sr", 0.197, 0.0834, 0.0094], ["O", 0.5217, 0.817, 0.9039], ["O", 0.932, 0.2452, 0.0818], ["O", 0.2827, 0.2578, 0.7338], ["O", 0.7428, 0.9958, 0.3981], ["O", 0.8333, 0.5306, 0.8866], ["Sr", 0.1708, 0.0882, 0.6698], ["Al", 0.9405, 0.4675, 0.2079], ["Sr", 0.5371, 0.2747, 0.9945], ["O", 0.5895, 0.0062, 0.7366], ["Sr", 0.3322, 0.4567, 0.7606], ["O", 0.1371, 0.4683, 0.7089], ["O", 0.9561, 0.9658, 0.5868], ["Sr", 0.1616, 0.4869, 0.3467], ["Sr", 0.6315, 0.8101, 0.1295], ["Sr", 0.8328, 0.7424, 0.8374], ["Sr", 0.4722, 0.5864, 0.2682], ["O", 0.111, 0.1408, 0.1769], ["Sr", 0.1144, 0.6459, 0.7777], ["O", 0.3438, 0.5095, 0.9568], ["Sr", 0.2652, 0.7672, 0.2504], ["O", 0.5305, 0.2141, 0.6457], ["O", 0.07, 0.1024, 0.8509], ["Al", 0.1174, 0.4174, 0.583], ["Al", 0.9535, 0.5609, 0.9568], ["O", 0.9324, 0.9108, 0.7945], ["Al", 0.436, 0.0574, 0.089], ["O", 0.2129, 0.0813, 0.4659], ["O", 0.2371, 0.4681, 0.5194], ["O", 0.6503, 0.7022, 0.7675], ["O", 0.923, 0.3029, 0.7576], ["O", 0.4101, 0.7235, 0.3891], ["O", 0.1075, 0.2695, 0.5653], ["O", 0.0014, 0.4774, 0.5274], ["Sr", 0.7627, 0.9215, 0.588], ["O", 0.5048, 0.4412, 0.1147], ["Sr", 0.4931, 0.8319, 0.7137], ["Sr", 0.6334, 0.502, 0.7475], ["Sr", 0.3196, 0.0908, 0.3073], ["Sr", 0.726, 0.5192, 0.0466], ["O", 0.7422, 0.4843, 0.5897], ["O", 0.3998, 0.1182, 0.9691], ["Al", 0.9697, 0.0047, 0.8937], ["Sr", 0.9282, 0.0263, 0.1428], ["O", 0.1558, 0.7431, 0.0901], ["Al", 0.7566, 0.8531, 0.3458], ["O", 0.1971, 0.817, 0.8819], ["Al", 0.4617, 0.5472, 0.0236], ["O", 0.7358, 0.1229, 0.6235], ["O", 0.0621, 0.4953, 0.9096], ["O", 0.7837, 0.151, 0.2343], ["Al", 0.8408, 0.1045, 0.3594], ["Sr", 0.3223, 0.339, 0.1655], ["O", 0.1051, 0.7614, 0.3519], ["Sr", 0.0792, 0.9354, 0.4454], ["O", 0.4727, 0.6754, 0.0947], ["O", 0.8146, 0.8507, 0.2214], ["Sr", 0.3501, 0.631, 0.5509], ["O", 0.8187, 0.3911, 0.2261], ["O", 0.961, 0.0386, 0.3341], ["Sr", 0.0787, 0.208, 0.3698], ["O", 0.9291, 0.5487, 0.0924], ["Sr", 0.361, 0.8106, 0.9982], ["O", 0.8763, 0.2251, 0.4301], ["Sr", 0.5806, 0.3657, 0.5267], ["O", 0.9952, 0.7051, 0.9359], ["Sr", 0.6545, 0.6442, 0.497], ["Sr", 0.5557, 0.0664, 0.5163], ["Al", 0.0956, 0.8031, 0.9789], ["O", 0.2624, 0.2968, 0.3349], ["O", 0.7111, 0.3007, 0.0636], ["O", 0.7123, 0.7241, 0.9863], ["Sr", 0.1828, 0.5308, 0.0547], ["O", 0.3035, 0.7171, 0.7155], ["O", 0.9526, 0.72, 0.6729], ["O", 0.4609, 0.9678, 0.37], ["O", 0.8068, 0.7702, 0.4484], ["Sr", 0.9067, 0.4854, 0.7006]]}, "run_times": ["r²SCAN and HSE06 on the channel's crystal in our DFT code (4 atoms): 11 s on 16 vCPUs (Intel Xeon).", "melt and quench of the insulator on the channel with PET-MAD, 10 runs (291 atoms): 1,224 to 3,970 s each on 16 vCPUs (AMD EPYC).", "r²SCAN relaxation of the stack in our DFT code, 10 runs (381 atoms): 335 to 844 s each on 16 vCPUs (AMD EPYC, Intel Xeon).", "melt, quench and vibrations of the glass with PET-MAD, on its energy's gradient, 6 runs (114 atoms): 4,224 to 4,443 s each on 4 vCPUs (AMD EPYC).", "r²SCAN relaxation of the glass in our DFT code, 6 runs (114 atoms): 127 to 540 s each on 16 vCPUs (AMD EPYC, Intel Xeon).", "levels of the glass in our DFT code, once with HSE06 and twice with dielectric-dependent PBE0, 6 runs (114 atoms): 255 to 593 s each on 16 vCPUs (AMD EPYC, Intel Xeon)."]}